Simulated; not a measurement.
{"case": "N in place of As at the interface of Al(001) on GaAs(001), ending in As", "method": "The results below are calculated by density functional theory, and not measured. Each follows the name of its functional. The learned potential PET-MAD relaxed 54 starting structures. From its lowest, r²SCAN in our DFT code (PAW, 500 eV, Gaussian smearing of 0.1 eV) relaxed 4 to 0.02 eV/Å on a shifted 3×3 k-mesh, and gave the listed sites' values on 5×5. The slab has a dipole correction. Its two ends are held, at the distance that PET-MAD's relaxation or else the clean cell gave, unless r²SCAN's stress across it was over 0.3 GPa and so reset that. HSE06, also in our DFT code, ran on the whole cell at r²SCAN's structures. Its value is its difference from r²SCAN on 3×3, added to r²SCAN's. Taking that on 2×2 instead moves the energies and shifts that are given by up to 0.04 eV. For 3 of HSE06's sites our DFT code warned that a state with a gap or unpaired electrons might lie lower, which wasn't pursued. Band edges are the bulk crystal's in the same functional, placed in the cell by the potential at its atoms. For the lower density, only each region's lowest site, and any undistorted rival of a distorted one, were relaxed again by r²SCAN in a wider cell, with spin where they had it and values on 3×3. The meshes leave a change of under about 0.03 eV between the densities unresolved. A site has spin only where a moment is given. Nothing has spin–orbit coupling.", "check_against_measurements": "Too few measurements were found to check this method on compounds: r²SCAN missed 5 measured shifts of the barrier, all but one by hydrogen at an unknown density, by 0.06 eV (root mean square), against 0.14 eV for guessing no change. At contacts on Si and Ge the same method failed its checks of both segregation energies and shifts. No measurement tested a segregation or partition energy at a contact on a compound, which site is lowest, the barriers themselves, or any value in HSE06 or at the lower density.", "numerical_checks": "In 24 cases at contacts, r²SCAN single points in VASP came within 0.08 eV of our DFT code's for one segregation energy each and any shift, and a finer k-mesh moved those by up to 0.04 eV. A longer search found no lower site for that energy but for a form of Se in Si that only a dense sheet can take. A slab thinner by a fifth moved four dopants' energies at one contact by up to 0.07 eV from the semiconductor's interior and 0.13 eV from the metal's.", "limits": "This is one ordered interface at 0 K, with one dopant atom in each cell. It has no steps, dislocations, vacancies, clusters or second phases, which can dominate a real sample, and nothing tests whether so much of the dopant would dissolve.", "interface": "Calculated figures here are r²SCAN's, unless another method is named. Al (fcc, space group Fm-3m, with a = 3.99 Å before straining) is laid with its (001) face on GaAs(001), and its [1 0 0] direction along the semiconductor's [1 1 0]. The semiconductor has r²SCAN's own lattice, and the contact is strained to fit it, by +0.4% both along that direction and across it. This orientation was picked because it fits a small cell, and needn't be the one in which a real film grows. The GaAs ends in a plane of 4 As. The next plane has 4 Al, and the one over it 8 Al. The bonds from the semiconductor to the contact, up to 1.2 times the sum of the covalent radii, are 8 As–Al of 2.50 Å. The slab has 29 Å of the semiconductor under 16 Å of the contact. The contact's far face is held on the strained crystal's sites, and is bare. Hydrogen closes 6 of the 8 bonds of the semiconductor's far face, and lone pairs fill the rest. The learned potential PET-MAD searched over where the contact begins and how the two lie, with single atoms of Al added or removed, and r²SCAN relaxed 10 of its lowest structures. The lowest of those was taken. Short anneals with that potential then found no lower arrangement of the same atoms. The search may have missed a lower structure, and kept only abrupt ones, so any mixing or further reaction of the two crystals is left out. The structure wasn't compared with a measured one.", "definitions": "The segregation energy is that of the cell with N on the lowest site found at the interface, less that with it on the lowest found in one side's interior, both in place of As. It is negative where the dopant prefers the interface, which reaches from about 3.8 Å under the boundary to 3.7 Å over it. The boundary is the height at which GaAs, below, meets Al. The energies in sites count from that lowest site at the interface. Every cell is neutral and has one dopant, so in an interior too the dopants form a sheet. Its carriers can pass to the other side, 1 to 2 nm away, so that reference isn't a bulk crystal's at a set Fermi level. The shift is the doped cell's barrier for electrons less the clean cell's, from the electrostatic potential at the deep atoms of each side, so that it includes any band bending in the first 1 to 2 nm. The barrier for holes changes by as much the other way. A barrier lies between the Fermi level and a band edge of bulk GaAs, and is negative where the Fermi level is in that band. It wasn't tried in place of Ga or Al or as an interstitial, where it may lie lower.", "dopant_density_in_1e14_per_cm2": 1.56, "segregation_energy_eV": {"from the interior of GaAs": {"r2SCAN": -0.76, "HSE06": -0.76}}, "electron_barrier_shift_eV": {"r2SCAN": -0.13, "HSE06": -0.14}, "lowest_site_at_the_interface": {"relaxed_in": "r2SCAN", "place": "the first atomic layer of GaAs", "sort": "in place of As", "height_over_the_boundary_A": -0.8, "neighbours": "2 Al at 1.97 Å and 2 Ga at 2.06 to 2.07 Å", "replaces_atom": 75}, "barriers_eV": {"r2SCAN": {"clean": {"for electrons": 0.47, "for holes": 0.49}, "doped": {"for electrons": 0.34, "for holes": 0.62}}, "HSE06": {"clean": {"for electrons": 0.69, "for holes": 0.66}, "doped": {"for electrons": 0.55, "for holes": 0.8}}}, "at_a_lower_density_in_r2SCAN": {"dopant_density_in_1e14_per_cm2": 0.78, "segregation_energy_eV": {"from the interior of GaAs": null}, "electron_barrier_shift_eV": null, "neighbours_at_the_interface": "2 Al at 1.97 Å and 2 Ga at 2.06 Å"}, "sites": [{"relaxed_in": "r2SCAN", "place": "the interior of GaAs", "sort": "in place of As", "height_over_the_boundary_A": -14.9, "neighbours": "4 Ga at 2.07 to 2.08 Å", "replaces_atom": 38, "counts_as_the_interface": false, "energy_eV": {"r2SCAN": 0.76, "HSE06": 0.76}}, {"relaxed_in": "r2SCAN", "place": "the seventh atomic layer of GaAs", "sort": "in place of As", "height_over_the_boundary_A": -9.3, "neighbours": "4 Ga at 2.07 to 2.08 Å", "replaces_atom": 42, "counts_as_the_interface": false, "energy_eV": {"r2SCAN": 0.75}}, {"relaxed_in": "r2SCAN", "place": "the third atomic layer of GaAs", "sort": "in place of As", "height_over_the_boundary_A": -3.6, "neighbours": "4 Ga at 2.07 Å", "replaces_atom": 73, "counts_as_the_interface": true, "energy_eV": {"r2SCAN": 0.68, "HSE06": 0.68}, "electron_barrier_shift_eV": {"r2SCAN": 0.02, "HSE06": 0.01}}, {"relaxed_in": "r2SCAN", "place": "the first atomic layer of GaAs", "sort": "in place of As", "height_over_the_boundary_A": -0.8, "neighbours": "2 Al at 1.97 Å and 2 Ga at 2.06 to 2.07 Å", "replaces_atom": 75, "counts_as_the_interface": true, "energy_eV": {"r2SCAN": 0.0, "HSE06": 0.0}, "electron_barrier_shift_eV": {"r2SCAN": -0.13, "HSE06": -0.14}}], "change_in_an_electrons_potential_energy": {"about": "In r²SCAN, with the dopant on that lowest site: the median over the other atoms in slices of 4 Å, against the deep atoms of GaAs.", "height_over_the_boundary_A": [-29, -26, -22, -18, -14, -10, -6, -2, 2, 6, 10, 14, 17], "eV": [0.01, 0.0, 0.0, 0.0, 0.0, 0.0, 0.0, 0.0, 0.14, 0.13, 0.13, 0.12, 0.12]}, "why_null": ["For the lower density's energy from GaAs and the lower density's shift: the wider cell rearranged away from the dopant."], "structures": {"about": "Cartesian positions in Å, both relaxed in r²SCAN. The doped one has the lowest site at the interface, and began from PET-MAD's relaxed structure. Atoms count from 1.", "cell": [[8.0141, 0.0, 0.0], [0.0, 8.0141, 0.0], [0.0, 0.0, 59.9355]], "boundary_z": 36.67, "held_atoms": [1, 2, 8, 9, 15, 16, 22, 23, 29, 30, 31, 32, 33, 34, 122, 123, 127, 128, 132, 133, 137, 138, 142, 143, 147, 148, 152, 153, 157, 158], "clean": ["As 3.995 6.069 7.632", "Ga 6.172 2.026 9.239", "As 5.999 4.025 10.653", "Ga 8.002 7.999 12.073", "As 8.002 2.008 13.477", "Ga 2.000 6.017 14.912", "As 1.991 0.006 16.332", "As 3.995 1.874 8.020", "Ga 5.825 6.033 9.238", "As 5.998 0.018 10.654", "Ga 8.002 4.032 12.074", "As 8.002 6.016 13.508", "Ga 1.982 2.010 14.912", "As 1.991 4.013 16.332", "As 8.002 5.881 8.020", "Ga 1.818 2.026 9.239", "As 1.991 4.025 10.653", "Ga 3.995 0.025 12.075", "As 3.995 2.009 13.508", "Ga 5.989 6.017 14.912", "As 5.998 0.006 16.332", "As 8.002 2.061 7.632", "Ga 2.165 6.033 9.238", "As 1.992 0.018 10.654", "Ga 3.995 3.992 12.073", "As 3.995 6.015 13.478", "Ga 6.007 2.010 14.912", "As 5.998 4.013 16.332", "H 3.995 4.561 7.507", "H 3.995 0.508 7.383", "H 3.995 2.656 6.738", "H 8.002 6.661 6.736", "H 8.002 4.514 7.386", "H 8.002 0.553 7.507", "Ga 3.995 4.011 17.752", "As 3.994 6.016 19.169", "Ga 5.999 2.009 20.591", "As 5.998 4.013 22.011", "Ga 8.001 0.006 23.431", "As 8.001 2.009 24.850", "Ga 1.991 6.016 26.270", "As 1.990 0.006 27.690", "Ga 3.994 4.013 29.109", "Ga 3.995 0.008 17.752", "As 3.994 2.010 19.173", "Ga 5.997 6.017 20.591", "As 5.998 0.006 22.011", "Ga 8.001 4.013 23.431", "As 8.001 6.016 24.851", "Ga 1.990 2.009 26.270", "As 1.990 4.013 27.690", "Ga 3.994 0.006 29.109", "Ga 8.002 4.015 17.752", "As 8.001 6.017 19.173", "Ga 1.990 2.009 20.591", "As 1.991 4.013 22.011", "Ga 3.994 0.006 23.431", "As 3.994 2.009 24.851", "Ga 5.997 6.016 26.270", "As 5.997 0.006 27.690", "Ga 8.001 4.013 29.109", "Ga 8.002 0.004 17.751", "As 8.001 2.009 19.169", "Ga 1.992 6.017 20.591", "As 1.991 0.006 22.011", "Ga 3.994 4.013 23.431", "As 3.994 6.016 24.850", "Ga 5.998 2.009 26.270", "As 5.997 4.013 27.690", "Ga 8.001 0.006 29.109", "As 3.994 6.016 30.529", "Ga 5.997 2.009 31.949", "As 5.997 4.013 33.367", "Ga 8.000 0.005 34.785", "As 8.000 2.009 36.229", "Al 8.000 2.008 39.719", "Al 5.996 2.008 41.688", "Al 3.992 2.008 43.613", "Al 3.993 6.015 39.719", "Al 3.992 0.005 41.652", "Al 1.989 0.005 43.620", "Al 1.989 2.009 37.740", "As 3.994 2.009 30.529", "Ga 5.997 6.016 31.949", "As 5.997 0.006 33.367", "Ga 8.000 4.012 34.785", "As 8.000 6.016 36.229", "Al 5.996 0.005 39.626", "Al 5.996 6.015 41.688", "Al 3.992 6.015 43.613", "Al 5.996 4.012 39.626", "Al 3.992 4.012 41.652", "Al 1.989 4.012 43.620", "Al 1.989 6.016 37.740", "As 8.001 6.016 30.529", "Ga 1.990 2.009 31.949", "As 1.990 4.013 33.367", "Ga 3.993 0.005 34.785", "As 3.993 2.009 36.229", "Al 3.993 2.008 39.719", "Al 1.989 2.008 41.688", "Al 7.999 2.008 43.613", "Al 1.989 0.005 39.626", "Al 7.999 0.005 41.652", "Al 5.996 0.005 43.620", "Al 5.997 2.009 37.740", "As 8.001 2.009 30.529", "Ga 1.990 6.016 31.949", "As 1.990 0.006 33.367", "Ga 3.993 4.012 34.785", "As 3.993 6.016 36.229", "Al 1.989 4.012 39.626", "Al 1.989 6.015 41.688", "Al 7.999 6.015 43.613", "Al 8.000 6.015 39.719", "Al 7.999 4.012 41.652", "Al 5.996 4.012 43.620", "Al 5.996 6.016 37.740", "Al 5.996 2.008 45.585", "Al 3.992 2.008 47.532", "Al 1.988 2.008 49.483", "Al 7.998 2.008 51.447", "Al 6.001 2.008 53.435", "Al 3.992 0.005 45.579", "Al 1.988 0.005 47.539", "Al 7.999 0.005 49.479", "Al 5.995 0.004 51.447", "Al 3.997 0.004 53.435", "Al 5.996 6.015 45.585", "Al 3.992 6.015 47.532", "Al 1.988 6.015 49.483", "Al 7.998 6.015 51.447", "Al 6.001 6.015 53.435", "Al 3.992 4.012 45.579", "Al 1.988 4.012 47.539", "Al 7.999 4.012 49.479", "Al 5.995 4.011 51.447", "Al 3.997 4.011 53.435", "Al 1.988 2.008 45.585", "Al 7.999 2.008 47.532", "Al 5.995 2.008 49.483", "Al 3.991 2.008 51.447", "Al 1.994 2.008 53.435", "Al 7.999 0.005 45.579", "Al 5.995 0.005 47.539", "Al 3.991 0.005 49.479", "Al 1.988 0.004 51.447", "Al 8.004 0.004 53.435", "Al 1.988 6.015 45.585", "Al 7.999 6.015 47.532", "Al 5.995 6.015 49.483", "Al 3.991 6.015 51.447", "Al 1.994 6.015 53.435", "Al 7.999 4.012 45.579", "Al 5.995 4.012 47.539", "Al 3.991 4.012 49.479", "Al 1.988 4.011 51.447", "Al 8.004 4.011 53.435"], "doped": ["As 3.995 6.069 8.031", "Ga 6.172 2.026 9.638", "As 5.998 4.025 11.049", "Ga 8.002 7.999 12.465", "As 8.001 2.008 13.867", "Ga 2.000 6.017 15.297", "As 1.991 0.006 16.713", "As 3.995 1.874 8.419", "Ga 5.825 6.033 9.638", "As 5.998 0.018 11.049", "Ga 8.002 4.032 12.467", "As 8.001 6.016 13.897", "Ga 1.982 2.010 15.298", "As 1.990 4.014 16.713", "As 8.002 5.881 8.419", "Ga 1.818 2.026 9.638", "As 1.991 4.025 11.049", "Ga 3.995 0.025 12.467", "As 3.994 2.009 13.897", "Ga 5.989 6.017 15.297", "As 5.997 0.006 16.713", "As 8.002 2.061 8.032", "Ga 2.165 6.033 9.638", "As 1.991 0.018 11.049", "Ga 3.995 3.992 12.465", "As 3.994 6.015 13.865", "Ga 6.006 2.010 15.298", "As 5.997 4.014 16.713", "H 3.995 4.561 7.906", "H 3.995 0.508 7.782", "H 3.995 2.656 7.137", "H 8.002 6.661 7.135", "H 8.002 4.514 7.785", "H 8.002 0.553 7.906", "Ga 3.994 4.012 18.130", "As 3.993 6.017 19.547", "Ga 5.998 2.010 20.958", "As 5.998 4.011 22.378", "Ga 7.999 0.013 23.797", "As 7.999 2.010 25.227", "Ga 1.990 6.017 26.612", "As 1.997 -0.008 28.041", "Ga 3.993 4.046 29.474", "Ga 3.994 0.008 18.130", "As 3.993 2.010 19.546", "Ga 5.997 6.017 20.964", "As 5.998 0.010 22.378", "Ga 7.999 4.008 23.797", "As 7.999 6.017 25.202", "Ga 1.997 2.010 26.639", "As 1.997 4.029 28.042", "Ga 3.993 -0.025 29.473", "Ga 8.001 4.017 18.129", "As 8.000 6.017 19.548", "Ga 1.988 2.010 20.958", "As 1.987 4.011 22.378", "Ga 3.992 0.010 23.790", "As 3.992 2.010 25.212", "Ga 5.994 6.017 26.612", "As 5.988 -0.008 28.042", "Ga 8.000 4.024 29.442", "Ga 8.001 0.003 18.128", "As 8.000 2.010 19.541", "Ga 1.989 6.017 20.964", "As 1.987 0.010 22.378", "Ga 3.992 4.010 23.790", "As 3.992 6.017 25.197", "Ga 5.987 2.011 26.640", "As 5.988 4.029 28.042", "Ga 8.000 -0.004 29.442", "As 3.993 6.018 30.961", "Ga 5.993 2.010 32.228", "As 6.029 3.951 33.703", "Ga 8.001 0.283 35.171", "N 8.000 2.008 36.304", "Al 7.999 2.008 39.800", "Al 5.960 2.009 41.668", "Al 3.992 2.009 43.618", "Al 3.992 6.015 39.748", "Al 3.992 0.027 41.629", "Al 1.996 0.010 43.620", "Al 1.504 2.008 37.559", "As 3.993 2.011 30.830", "Ga 6.045 6.018 32.353", "As 6.028 0.069 33.704", "Ga 8.001 3.738 35.172", "As 8.000 6.016 36.371", "Al 6.004 0.047 39.600", "Al 5.987 6.015 41.693", "Al 3.992 6.016 43.612", "Al 6.005 3.970 39.599", "Al 3.992 3.990 41.629", "Al 1.996 4.007 43.621", "Al 1.983 6.016 37.831", "As 8.000 6.017 30.875", "Ga 1.992 2.010 32.228", "As 1.958 3.951 33.704", "Ga 3.994 0.070 35.059", "As 3.995 2.010 36.582", "Al 3.992 2.009 39.555", "Al 2.023 2.009 41.669", "Al 7.999 2.008 43.593", "Al 1.980 0.047 39.599", "Al 7.999 0.003 41.658", "Al 5.988 0.011 43.621", "Al 6.481 2.009 37.558", "As 8.000 2.010 30.827", "Ga 1.941 6.017 32.353", "As 1.960 0.069 33.704", "Ga 3.994 3.949 35.056", "As 3.993 6.016 36.377", "Al 1.979 3.969 39.599", "Al 1.996 6.015 41.693", "Al 7.999 6.015 43.606", "Al 7.999 6.015 39.769", "Al 7.999 4.014 41.658", "Al 5.988 4.006 43.621", "Al 6.003 6.015 37.831", "Al 5.993 2.009 45.582", "Al 3.992 2.008 47.535", "Al 1.985 2.008 49.486", "Al 7.998 2.008 51.447", "Al 6.001 2.008 53.436", "Al 3.992 0.009 45.580", "Al 1.990 0.007 47.543", "Al 7.998 0.005 49.482", "Al 5.995 0.005 51.447", "Al 3.997 0.005 53.436", "Al 5.995 6.016 45.583", "Al 3.992 6.015 47.535", "Al 1.987 6.015 49.487", "Al 7.998 6.015 51.447", "Al 6.001 6.015 53.436", "Al 3.992 4.008 45.580", "Al 1.990 4.010 47.543", "Al 7.998 4.012 49.482", "Al 5.995 4.012 51.447", "Al 3.997 4.012 53.436", "Al 1.990 2.008 45.582", "Al 7.999 2.008 47.533", "Al 5.998 2.008 49.486", "Al 3.991 2.008 51.447", "Al 1.994 2.008 53.436", "Al 7.999 0.010 45.570", "Al 5.993 0.007 47.543", "Al 3.991 0.007 49.486", "Al 1.988 0.005 51.447", "Al 8.004 0.005 53.436", "Al 1.988 6.016 45.583", "Al 7.999 6.015 47.530", "Al 5.996 6.015 49.487", "Al 3.991 6.015 51.447", "Al 1.994 6.015 53.436", "Al 7.999 4.007 45.570", "Al 5.993 4.010 47.543", "Al 3.991 4.009 49.486", "Al 1.988 4.012 51.447", "Al 8.004 4.012 53.436"]}, "run_times": ["r²SCAN relaxation in our DFT code, 6 runs (158 atoms): 260 to 421 s each on 16 vCPUs (AMD EPYC).", "search of the dopant's sites with the learned potential PET-MAD (158 atoms): 168 s on 16 vCPUs (AMD EPYC).", "r²SCAN single point in our DFT code, 16 runs (158 atoms): 80 to 485 s each on 16 vCPUs (AMD EPYC).", "HSE06 single point in our DFT code, 4 runs (158 atoms): 264 to 672 s each on 60 vCPUs (AMD EPYC, Intel Xeon).", "HSE06 single point in our DFT code, 4 runs (158 atoms): 121 to 159 s each on 32 vCPUs (AMD EPYC).", "r²SCAN relaxation in our DFT code, 6 runs (316 atoms): 408 to 602 s each on 32 vCPUs (AMD EPYC).", "r²SCAN single point in our DFT code, 3 runs (316 atoms): 181 to 388 s each on 32 vCPUs (AMD EPYC).", "r²SCAN band edges of a bulk crystal in our DFT code, 2 runs (2 atoms): 5 to 7 s each on 16 vCPUs (AMD EPYC).", "HSE06 band edges of a bulk crystal in our DFT code (2 atoms): 8 s on 16 vCPUs (AMD EPYC)."]}